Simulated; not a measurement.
{"material": "amorphous Ho₂Ti₂O₇ on 4H-SiC", "family": "amorphous insulators on GaN and silicon carbide", "design": {"channel": "4H-SiC", "host": "Ti", "guest": "Ho", "share": 0.5, "nitrogen": 0}, "what": "one cell of amorphous Ho₂Ti₂O₇", "formula": "Ho18Ti18O63", "method": "Quenched from the melt with the learned potential PET-MAD, which also gave the vibrations, and relaxed with its cell in r²SCAN (our DFT code). The gap with vibrations is from one snapshot, so its difference from the gap at rest is noisy. A gap is at Γ. It passes over one filled level for every 20 anions, and up to as many empty ones that are spread over fewer than ten atoms. The optical permittivity is from r²SCAN in VASP.", "check_against_measurements": {"summary": "Barriers for holes were compared with 18 photoemission values from three groups, mostly of simple oxides on GaN. A change of insulator within one group's values was 0.63 eV off, against 1.03 eV for predicting no change, but among the metal oxides alone it was hardly better than predicting no change. Barriers for electrons failed the same check (1.6 eV off, no better than no change), and oxynitrides, the interface's own dipole and the other properties are unchecked.", "properties": {"barrier for holes": {"bar": "missed, with an error in a change of 0.63 eV, where 0.5 was allowed and predicting no change gives 1.03", "least_change_taken_as_resolved": "0.65 eV"}}, "failed": {"barrier for electrons": "an error in a change of 1.63 eV, against a bar of 0.50 and 1.60 for predicting no change"}}, "known_limit": "Against 12 measured cases on GaN and SiC, ten of this method's conduction edges were within about 0.8 eV, as often high as low. MgO's was about 3 eV too low, and that of an oxide of Al and Ti 1.5 eV too high. So a change in the barrier for electrons between insulators was no better than predicting none. Where our DFT code holds a lanthanide's 4f shell in the core, it uses pslibrary's PAW files with an added f projector. That projector was set by agreement with VASP, so a repeat in VASP isn't wholly independent.", "caveats": ["The learned potential treated Ho as Y. DFT has Ho with its 4f shell in the core, so the edges leave out any 4f levels.", "By our own rule, a cell is partly crystallised if its cations' strongest Bragg peak is over half a perfect crystal's. Glassy ones have 0.15 to 0.4 of it, and some lie between.", "The hybrid's gaps of these glasses can miss those of real films by about 2 eV either way. Silica's is 9.9 eV against a measured 8.9 (Afanas'ev and Stesmans, 2000), and MgO's barriers on GaN are 2.3 eV for holes and 0.1 for electrons, against a measured 1.2 and 2.8 (Supardan and colleagues, 2019)."], "quench_ps": 14.1, "partly_crystallised": false, "density_g_cm3": 6.276, "optical_permittivity_zz": 4.355, "gap_ev": {"r2scan": 3.757, "hse06": 4.987, "dielectric_dependent_pbe0": 5.554, "dielectric_dependent_pbe0_with_vibrations": 5.053}, "cations": {"Ho": {"anions_around": 7.111, "median_bond_angstrom": 2.312}, "Ti": {"anions_around": 5.389, "median_bond_angstrom": 1.914}}, "largest_force_left_ev_angstrom": 0.039, "structure_from_learned_potential": {"lattice_angstrom": [[11.038, 0.0, 0.0], [0.0, 11.038, 0.0], [0.0, 0.0, 11.038]], "sites_fractional": [["Ti", 0.5257, 0.3308, 0.1181], ["Ti", 0.1692, 0.6507, 0.9901], ["O", 0.8973, 0.2529, 0.9987], ["Ho", 0.8742, 0.2274, 0.1981], ["Ho", 0.8761, 0.6991, 0.8693], ["O", 0.1612, 0.5332, 0.6795], ["Ti", 0.4791, 0.0448, 0.5714], ["Ho", 0.0255, 0.1592, 0.8727], ["O", 0.414, 0.1932, 0.5171], ["O", 0.1527, 0.0319, 0.4844], ["Ti", 0.5655, 0.5735, 0.8631], ["O", 0.7052, 0.3151, 0.5791], ["O", 0.8939, 0.305, 0.7461], ["Ho", 0.3888, 0.1025, 0.8763], ["O", 0.4691, 0.45, 0.2193], ["O", 0.5181, 0.7267, 0.9209], ["O", 0.1184, 0.6415, 0.4373], ["Ti", 0.739, 0.2696, 0.4244], ["O", 0.1707, 0.4731, 0.9933], ["O", 0.4182, 0.0567, 0.082], ["Ho", 0.345, 0.3397, 0.3637], ["Ti", 0.2981, 0.1753, 0.1186], ["O", 0.8488, 0.7745, 0.6829], ["O", 0.1251, 0.3121, 0.762], ["O", 0.2839, 0.6943, 0.1207], ["O", 0.363, 0.2648, 0.7502], ["O", 0.18, 0.3253, 0.4801], ["O", 0.8468, 0.7932, 0.1582], ["Ho", 0.5141, 0.3378, 0.6433], ["O", 0.7162, 0.5654, 0.8116], ["Ti", 0.7622, 0.2114, 0.7075], ["O", 0.6643, 0.6139, 0.2258], ["Ho", 0.2218, 0.1871, 0.6152], ["O", 0.2273, 0.3051, 0.1942], ["Ho", 0.7207, 0.9211, 0.7105], ["Ti", 0.1835, 0.6691, 0.2746], ["Ti", 0.8245, 0.6316, 0.1929], ["Ti", 0.1361, 0.4404, 0.1535], ["O", 0.684, 0.9857, 0.1041], ["Ho", 0.4857, 0.6382, 0.1347], ["O", 0.9593, 0.5153, 0.8404], ["O", 0.1085, 0.8101, 0.6404], ["Ti", 0.6023, 0.8805, 0.9952], ["Ti", 0.0101, 0.4364, 0.7126], ["Ho", 0.5087, 0.772, 0.476], ["Ti", 0.1382, 0.952, 0.3308], ["O", 0.5708, 0.0018, 0.8858], ["O", 0.2236, 0.5058, 0.2908], ["O", 0.4578, 0.6454, 0.3355], ["O", 0.2303, 0.0573, 0.2328], ["O", 0.8903, 0.5857, 0.3383], ["O", 0.0963, 0.8719, 0.1713], ["O", 0.6814, 0.382, 0.3271], ["O", 0.9315, 0.0376, 0.2546], ["O", 0.5, 0.8418, 0.1378], ["O", 0.2064, 0.149, 0.983], ["Ti", 0.0412, 0.9552, 0.5872], ["Ho", 0.279, 0.4359, 0.8241], ["O", 0.6802, 0.2606, 0.0985], ["O", 0.4578, 0.2188, 0.2376], ["Ti", 0.1835, 0.6718, 0.5871], ["O", 0.8226, 0.0789, 0.7907], ["O", 0.3398, 0.7157, 0.589], ["O", 0.0809, 0.0609, 0.7071], ["O", 0.7364, 0.8374, 0.908], ["O", 0.5399, 0.8623, 0.6514], ["O", 0.7356, 0.8559, 0.4363], ["O", 0.4648, 0.4984, 0.7564], ["O", 0.3098, 0.9184, 0.912], ["O", 0.9884, 0.8832, 0.4202], ["O", 0.8375, 0.5642, 0.044], ["O", 0.5691, 0.4834, 0.0013], ["O", 0.9973, 0.3811, 0.2073], ["O", 0.4853, 0.9644, 0.4225], ["O", 0.6214, 0.1019, 0.6385], ["O", 0.9315, 0.0159, 0.9998], ["O", 0.6658, 0.2695, 0.8253], ["Ho", 0.3772, 0.8106, 0.7708], ["Ho", 0.8365, 0.6748, 0.5104], ["O", 0.2784, 0.6473, 0.8683], ["O", 0.0528, 0.749, 0.9464], ["O", 0.4106, 0.2826, 0.0093], ["O", 0.4792, 0.4344, 0.4745], ["Ho", 0.0274, 0.4393, 0.4106], ["O", 0.8977, 0.2797, 0.3997], ["Ho", 0.2975, 0.8979, 0.1024], ["Ho", 0.7373, 0.1131, 0.9661], ["Ti", 0.5761, 0.5249, 0.3687], ["Ho", 0.5494, 0.0365, 0.2437], ["O", 0.7207, 0.1137, 0.3506], ["O", 0.6475, 0.6184, 0.4873], ["O", 0.3581, 0.0194, 0.6838], ["O", 0.8735, 0.0257, 0.5616], ["Ho", 0.7967, 0.4117, 0.9275], ["O", 0.9368, 0.5012, 0.5773], ["O", 0.0747, 0.6148, 0.1637], ["Ti", 0.9451, 0.9211, 0.1293], ["Ti", 0.8386, 0.976, 0.4083], ["O", 0.2428, 0.8271, 0.337]]}, "structure_after_r2scan": {"lattice_angstrom": [[10.55, 0.062, -0.07], [0.062, 11.012, 0.425], [-0.07, 0.425, 11.037]], "sites_fractional": [["Ti", 0.5112, 0.3353, 0.1165], ["Ti", 0.1951, 0.6464, 0.9848], ["O", 0.8816, 0.2553, 0.0047], ["Ho", 0.8473, 0.2371, 0.2059], ["Ho", 0.888, 0.7074, 0.8846], ["O", 0.1794, 0.532, 0.6973], ["Ti", 0.4794, 0.0453, 0.5624], ["Ho", 0.0172, 0.1616, 0.8695], ["O", 0.4054, 0.1974, 0.511], ["O", 0.1441, 0.0221, 0.4894], ["Ti", 0.5426, 0.5762, 0.8658], ["O", 0.706, 0.3355, 0.5762], ["O", 0.8899, 0.3151, 0.7516], ["Ho", 0.3794, 0.0929, 0.8859], ["O", 0.4545, 0.4552, 0.2101], ["O", 0.5468, 0.727, 0.9526], ["O", 0.1339, 0.6365, 0.4525], ["Ti", 0.7316, 0.254, 0.4388], ["O", 0.1653, 0.4731, 0.9896], ["O", 0.4018, 0.0632, 0.0879], ["Ho", 0.334, 0.3494, 0.3559], ["Ti", 0.2746, 0.1807, 0.1235], ["O", 0.9072, 0.8074, 0.6753], ["O", 0.1246, 0.3057, 0.7598], ["O", 0.278, 0.6964, 0.1306], ["O", 0.3607, 0.2499, 0.7489], ["O", 0.1751, 0.3295, 0.4846], ["O", 0.8402, 0.7682, 0.0947], ["Ho", 0.5042, 0.339, 0.6375], ["O", 0.6969, 0.5939, 0.806], ["Ti", 0.7576, 0.2219, 0.7079], ["O", 0.6888, 0.5901, 0.2226], ["Ho", 0.2156, 0.1792, 0.6157], ["O", 0.1837, 0.3012, 0.1982], ["Ho", 0.7382, 0.9315, 0.6946], ["Ti", 0.1287, 0.6833, 0.2756], ["Ti", 0.85, 0.6101, 0.1684], ["Ti", 0.1005, 0.4484, 0.1457], ["O", 0.7206, 0.973, 0.121], ["Ho", 0.4862, 0.6458, 0.1393], ["O", 0.9493, 0.5277, 0.8197], ["O", 0.1705, 0.8073, 0.6527], ["Ti", 0.6233, 0.8672, 0.001], ["Ti", 0.0185, 0.4443, 0.709], ["Ho", 0.5345, 0.7749, 0.4795], ["Ti", 0.1213, 0.9495, 0.3408], ["O", 0.568, 0.0053, 0.9132], ["O", 0.182, 0.5069, 0.2833], ["O", 0.4864, 0.6556, 0.3368], ["O", 0.203, 0.0503, 0.2238], ["O", 0.9452, 0.6352, 0.3217], ["O", 0.061, 0.8451, 0.1932], ["O", 0.6789, 0.3599, 0.3212], ["O", 0.9316, 0.0337, 0.265], ["O", 0.5066, 0.8515, 0.1454], ["O", 0.1951, 0.1554, 0.9773], ["Ti", 0.0432, 0.9316, 0.6144], ["Ho", 0.2892, 0.4073, 0.844], ["O", 0.6505, 0.2213, 0.115], ["O", 0.4281, 0.2206, 0.2369], ["Ti", 0.2187, 0.6611, 0.5906], ["O", 0.8238, 0.0853, 0.7918], ["O", 0.3834, 0.6947, 0.5985], ["O", 0.0807, 0.0439, 0.7203], ["O", 0.7493, 0.8566, 0.8832], ["O", 0.5432, 0.8775, 0.6511], ["O", 0.7343, 0.86, 0.4635], ["O", 0.4663, 0.4769, 0.7597], ["O", 0.3084, 0.909, 0.9214], ["O", 0.9823, 0.8666, 0.4396], ["O", 0.8401, 0.551, 0.0218], ["O", 0.5806, 0.4673, 0.9961], ["O", 0.9425, 0.4156, 0.2109], ["O", 0.4836, 0.9699, 0.4178], ["O", 0.6333, 0.1147, 0.6129], ["O", 0.9404, 0.0131, 0.0045], ["O", 0.6532, 0.2675, 0.822], ["Ho", 0.3591, 0.8277, 0.7585], ["Ho", 0.8761, 0.6947, 0.5037], ["O", 0.341, 0.6268, 0.8915], ["O", 0.0891, 0.7437, 0.9049], ["O", 0.388, 0.2988, 0.0084], ["O", 0.4755, 0.4392, 0.465], ["Ho", 0.0196, 0.4327, 0.4091], ["O", 0.8971, 0.2658, 0.4092], ["Ho", 0.2889, 0.8967, 0.1162], ["Ho", 0.7349, 0.1128, 0.9685], ["Ti", 0.5969, 0.5287, 0.3746], ["Ho", 0.5511, 0.0445, 0.2315], ["O", 0.7155, 0.1089, 0.3515], ["O", 0.6822, 0.6154, 0.4821], ["O", 0.3554, 0.0205, 0.6832], ["O", 0.8788, 0.0364, 0.5616], ["Ho", 0.787, 0.42, 0.8999], ["O", 0.9422, 0.506, 0.5681], ["O", 0.0567, 0.6197, 0.1233], ["Ti", 0.9079, 0.9207, 0.1338], ["Ti", 0.839, 0.9844, 0.4175], ["O", 0.2321, 0.8217, 0.3347]]}, "run_times": ["r²SCAN and HSE06 on the channel's crystal in our DFT code (8 atoms): 8 s on 16 vCPUs (Intel Xeon).", "melt, quench and vibrations of the glass with PET-MAD, 6 runs (99 atoms): 982 to 1,122 s each on 4 vCPUs (Intel Xeon).", "r²SCAN relaxation of the glass in our DFT code, 6 runs (99 atoms): 205 to 442 s each on 16 vCPUs (AMD EPYC, Intel Xeon).", "levels of the glass in our DFT code, once with HSE06 and twice with dielectric-dependent PBE0, 6 runs (99 atoms): 241 to 452 s each on 16 vCPUs (AMD EPYC).", "melt and quench of the insulator on the channel with PET-MAD, 10 runs (279 atoms): 628 to 1,791 s each on 16 vCPUs (AMD EPYC, Intel Xeon).", "r²SCAN relaxation of the stack in our DFT code, 10 runs (375 atoms): 253 to 463 s each on 16 vCPUs (AMD EPYC, Intel Xeon)."]}